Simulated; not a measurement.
{"formula": "UCoGa5", "space_group": "P4/mmm", "property": "Bader charges", "method": {"name": "r²SCAN, with Bader's analysis of the density", "program": "our DFT code", "known_error": "In our tests on over 100 crystals, our DFT code's and VASP's mean charges of an element differed by 0.01 e in the median, and by about 0.3 e at most, in perchlorates, where our DFT code's match a calculation with all the electrons."}, "notes": ["Sites are numbered by element in the order of the structure's list, and are given only where an element's atoms differ by 0.05 e or more.", "A Bader charge is not an oxidation state: in a salt it's usually smaller, and in an alloy it also counts how the atoms share the space.", "Our own script averages the atoms' charges, and gives any maximum of the density on a bond between two like atoms of a non-metal or metalloid to those atoms.", "Electrons between the atoms, as in an electride, count as an atom's unless the density has a maximum there.", "The values leave out spin–orbit coupling.", "The remaining notes are on the crystal's structure and ground state.", "A partly filled 5f shell has several states in r²SCAN, and a calculation can end in one that is up to 0.1 eV per atom above the lowest, with another gap and another ranking of the magnetic orders. In our tests, r²SCAN's volumes for metals with moments on uranium ran from 4% too small to 7% too large.", "DFT can miss strong correlation in the 5f bands of uranium, so the real states at the Fermi level may be quite different.", "r²SCAN can give a metal moments that are too large, or that the real one lacks, and can choose the wrong order."], "caution": "The crystal's structure or ground state is in some doubt; see the notes after the results.", "structure": {"cell": {"a": 4.211, "c": 6.772}, "sites": [["U", "1a", 0, 0, 0], ["Co", "1b", 0, 0, 0.5], ["Ga", "1c", 0.5, 0.5, 0], ["Ga", "4i", 0, 0.5, 0.3108]], "relaxed_in": "r²SCAN", "starting_structure": "a measured one from the Crystallography Open Database"}, "values": {"mean_charges_e": {"U": 1.2, "Co": -0.51, "Ga": -0.14}, "charges_of_unlike_sites_e": {"Ga1": -0.39, "Ga2": -0.07}, "mean_basin_volumes_Å3": {"U": 20.3, "Co": 13.9, "Ga": 17.2}}, "ground_state": {"method": "r²SCAN", "program": "our DFT code", "energy_above_hull_meV_per_atom": 0, "magnetic_order": "antiferromagnetic"}, "notes_on_the_results": {"notes": ["The remaining notes are on the crystal's structure and ground state.", "The ground state's moments on uranium are the spins alone, without the orbital moments that spin–orbit coupling brings. The real moments on uranium, and their order, may be quite different, and in many such metals they vanish."]}, "run_times": {"this_property": ["Our DFT code, r²SCAN single point with Bader charges (14 atoms, 360 k-points, spin-polarised): 47 s on 16 vCPUs (AMD EPYC)."]}}